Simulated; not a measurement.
{"formula": "RbAg3S2", "space_group": "C2/m", "property": "Seebeck coefficient against doping and temperature", "of": {"carriers": "electrons"}, "method": {"name": "Boltzmann equation at a constant relaxation time, on r²SCAN's bands with spin–orbit coupling", "program": "The DFT code and BoltzTraP2 26.3.1", "known_error": "In our tests on 18 doped crystals with gaps under 1 eV in r²SCAN, it missed 76 measured coefficients by 24 μV/K in the median, and nine in ten by under 100. Our checks add no k-points between the lines that a note describes, so a value can occasionally be off by several times what they show, above all where many bands cross near an edge, as in a supercell."}, "notes": ["The undoped values hang on the gap, and the coefficient above all on the assumption that electrons and holes have the same relaxation time. At 300 K they hold only for a perfect crystal, since a real one's defects can outnumber so few carriers.", "Each mass is that of one parabolic band with as many electrons and the same conductivity or Seebeck coefficient. Those are of the electrons alone, and count the undoped crystal's own among them.", "The values without an axis are for grains of all orientations side by side. In so low a symmetry the axes are the conductivity's principal ones, which are found anew at each doping and temperature.", "While one sign of carrier conducts, the coefficient depends on how the relaxation time changes with energy, and not on its length. The second set of values has scattering in proportion to the density of states, which in doped crystals missed measurements by more, nearly always falling short, and sometimes had the wrong sign.", "The highest power factor is sought among the dopings of 10¹⁷ to 10²¹ per cm³ that give the coefficient the carriers' own sign, and leave the Fermi level within 0.5 eV of the gap.", "Doping only moves the Fermi level in the static crystal's bands, which is crude at 10²¹ per cm³. Phonon drag and polarons are left out, and whether the crystal can be so doped or so heated isn't calculated.", "The remaining notes are on the crystal's structure and ground state.", "r²SCAN puts Cu's and Ag's filled d levels too high, so such a compound's gap is typically 0.6 to 1.1 eV too narrow, and can close."], "caution": "Some of these results are doubtful; see the notes after them.", "structure": {"cell": {"a": 16.073, "b": 4.298, "c": 8.858, "beta": 114.34}, "sites": [["Rb", "4i", 0.1329, 0, 0.0414], ["Ag", "4i", 0.0604, 0, 0.4054], ["Ag", "4i", 0.3111, 0, 0.5865], ["Ag", "4i", 0.4025, 0, 0.3493], ["S", "4i", 0.1967, 0, 0.704], ["S", "4i", 0.4805, 0, 0.773]], "relaxed_in": "r²SCAN", "starting_structure": "a calculated one from the Materials Project"}, "values": {"net_doping_per_cm3": [1e+18, 1e+19, 1e+20, 1e+21], "seebeck_coefficient_microvolt_per_K": {"300 K": [-315, -139, -42, null], "600 K": [-400, -223, -84, null], "900 K": [-230, -266, -121, null]}, "seebeck_coefficient_with_scattering_by_density_of_states_microvolt_per_K": {"300 K": [-261, -92, -13, null], "600 K": [-346, -162, -31, null], "900 K": [-309, -207, -55, null]}, "seebeck_coefficient_by_axis_microvolt_per_K": {"best conducting": {"300 K": [-317, -142, -45, null], "600 K": [-413, -228, -88, null], "900 K": [-64, -282, -126, null]}, "second": {"300 K": [-312, -137, -41, null], "600 K": [-380, -219, -81, null], "900 K": [-363, -245, -118, null]}, "third": {"300 K": [-315, -139, -41, null], "600 K": [-406, -222, -81, null], "900 K": [-321, -270, -116, null]}}, "conductivity_over_relaxation_time_1e18_per_ohm_m_s": {"300 K": [0.1, 0.98, 7.1, null], "600 K": [0.094, 0.87, 6.8, null], "900 K": [0.26, 0.82, 6.4, null]}, "conductivity_over_relaxation_time_by_axis_1e18_per_ohm_m_s": {"best conducting": {"300 K": [0.11, 1.0, 8.2, null], "600 K": [0.1, 0.96, 7.9, null], "900 K": [0.31, 0.91, 7.4, null]}, "second": {"300 K": [0.11, 1.0, 6.9, null], "600 K": [0.096, 0.88, 6.6, null], "900 K": [0.25, 0.82, 6.2, null]}, "third": {"300 K": [0.093, 0.88, 6.3, null], "600 K": [0.084, 0.78, 6.0, null], "900 K": [0.21, 0.72, 5.6, null]}}, "undoped_seebeck_coefficient_microvolt_per_K": {"300 K": -507, "600 K": -260, "900 K": -179}, "undoped_seebeck_coefficient_with_scattering_by_density_of_states_microvolt_per_K": {"300 K": -962, "600 K": -484, "900 K": -323}, "undoped_seebeck_coefficient_by_axis_microvolt_per_K": {"best conducting": {"300 K": -45, "600 K": 12, "900 K": 24}, "second": {"300 K": -939, "600 K": -512, "900 K": -363}, "third": {"300 K": -876, "600 K": -454, "900 K": -309}}, "undoped_conductivity_over_relaxation_time_1e18_per_ohm_m_s": {"300 K": 2.7e-05, "600 K": 0.02, "900 K": 0.22}, "undoped_conductivity_over_relaxation_time_by_axis_1e18_per_ohm_m_s": {"best conducting": {"300 K": 3.7e-05, "600 K": 0.027, "900 K": 0.29}, "second": {"300 K": 2.3e-05, "600 K": 0.018, "900 K": 0.2}, "third": {"300 K": 2e-05, "600 K": 0.015, "900 K": 0.17}}, "undoped_carriers_of_each_sign_per_cm3": {"300 K": 200000000000000.0, "600 K": 1.7e+17, "900 K": 2.2e+18}, "fermi_level_above_the_conduction_band_bottom_eV": {"300 K": [-0.03, 0.05, 0.25, null], "600 K": [-0.12, 0.02, 0.23, null], "900 K": [-0.15, -0.04, 0.21, null]}, "conductivity_mass_in_electron_masses": {"300 K": [0.27, 0.29, 0.4, null], "600 K": [0.31, 0.32, 0.41, null], "900 K": [0.36, 0.36, 0.44, null]}, "seebeck_mass_in_electron_masses": {"300 K": [0.25, 0.26, 0.31, null], "600 K": [0.27, 0.27, 0.32, null], "900 K": [0.29, 0.29, 0.33, null]}, "highest_power_factor_over_relaxation_time_1e10_W_per_m_K2_s": {"300 K": 1.9, "600 K": 5.2, "900 K": 9.4}, "doping_at_that_power_factor_per_cm3": {"300 K": 1e+19, "600 K": 4e+19, "900 K": 8e+19}, "seebeck_coefficient_at_that_power_factor_microvolt_per_K": {"300 K": -134, "600 K": -134, "900 K": -134}, "gap_of_these_bands_eV": 0.58}, "ground_state": {"method": "r²SCAN", "program": "dft", "energy_above_hull_meV_per_atom": 9, "magnetic_order": "none"}, "notes_on_the_results": {"notes": ["The undoped crystal's own electrons and holes change the coefficient by 10 μV/K or more up to 10¹⁸ per cm³ at 600 K and up to 10¹⁹ at 900 K, and the second set's often at heavier doping and lower temperature too. Those values hang on the gap, and on giving electrons and holes the same relaxation time. r²SCAN usually makes a gap too narrow. HSE06 gives these bands a gap of 1.15 eV.", "The bands have a gap of 0.58 eV, against a gap of 0.58 eV without spin–orbit coupling.", "Within 0.3 eV of their bottom, the conduction bands have minima at Γ (one valley).", "The sums count the calculated bands' states within 1.2 eV of the band edges, with BoltzTraP2's limit on the Fermi function's argument (fd._FD_XMAX) set to 60. For the second set, our script finds the mean squared velocity at each energy in bins of 0.005 meV, on up to eight randomly shifted k-meshes.", "BoltzTraP2 interpolated the bands from 2,634 k-points that symmetry leaves distinct, and misses further points near the edges by about 1 meV. The crystal's lattice planes lie up to 8.1 Å apart, so each k-point near a band edge was put on a line of 16 across the zone, at right angles to those planes. As a check, the sums were repeated with lines of half as many, and with a Fourier series that is smoother from one line to the next, each time with other random shifts. That changes the given tables of Seebeck coefficients and conductivities by 4% or less, with a coefficient's size taken as at least 86 μV/K and at most 500.", "A null Seebeck coefficient at one doping is where the Fermi level would lie over 0.5 eV beyond the gap, which wasn't calculated.", "The remaining notes are on the crystal's structure and ground state.", "Another structure of this formula, one from OQMD in space group P-3m1, lies 6 meV per atom below the crystal."]}, "run_times": {"this_property": ["r²SCAN+SOC single point with band energies, 3 runs (12 atoms, 80 k-points): from 28 s (bands at 43 k-points) to 78 s (bands at 224 k-points) on 16 vCPUs (AMD EPYC), summing to 2.9 min.", "r²SCAN+SOC single point with band energies, 10 runs (12 atoms, 80 k-points): from 88 s to 8.0 min (both of those: bands at 227 k-points) on 16 vCPUs (Intel Xeon), summing to 32 min.", "BoltzTraP2, band interpolation and Boltzmann transport, 3 runs (12 atoms, 9 bands): from 17 s (1,326 irreducible k-points) to 53 s (2,634 irreducible k-points) on 4 vCPUs (AMD EPYC), summing to 1.9 min.", "BoltzTraP2, band interpolation and search for valleys (12 atoms, 9 bands, 369 irreducible k-points): 4 s on 4 vCPUs (AMD EPYC).", "Together these used 9.4 vCPU-hours."]}}